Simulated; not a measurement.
{"formula": "Co4GeB", "space_group": "Pnma", "property": "orbital make-up of the electronic states", "method": {"name": "r²SCAN, with Löwdin's projections of the states", "program": "our DFT code", "known_error": "In our tests on 61 crystals, our DFT code and VASP agreed within 0.05 eV on a centre and 1 point on a share nine times in ten, but another choice of orbitals often changes a share by 10 to 60% of itself, and typically moves a centre by 0.1 eV, or by 0.3 for an early metal's d and 0.7 for a metal's p."}, "notes": ["Our DFT code projects the states on free atoms' orbitals, made orthogonal by Löwdin's method, and our own script averages over energy, so counts and shares are approximate.", "A shell's centre is the mean energy of the middle 80% of its filled states, over all its element's atoms, and its marks are the means around their 10% and 90% points. Its count includes its share of the bonds, so a formally empty shell has one too.", "Energies are from the Fermi level, and states are counted down to −12 eV, or −17 for Ge 4s, Ge 4p and B 2p. A shell may have gaps between its marks, so its centre is a mean and needn't be a level. Weight in a distant band can pull a mark far out, and the centre too.", "Densities of states are of both spins, and are converged to about 5%, except beside narrow peaks and in dips. Those at the Fermi level are averaged over about 0.1 eV, so beside a steep edge they take in its tail.", "The rest of the states lies in shells that aren't named, such as most elements' outer s, or in no orbital, as between the atoms. Most metals' empty p shells aren't projected on, so their neighbours' counts and shares take in part of that weight.", "The remaining notes are on the crystal's structure and ground state.", "r²SCAN puts the magnetic metals Cr, Fe and Co too low in energy beside many of their compounds, so one that has been made can seem unstable, most of all where that element is among its competing phases.", "r²SCAN can give a metal moments that are too large, or that the real one lacks, and can choose the wrong order."], "caution": "The crystal's structure or ground state is in some doubt; see the notes after the results.", "structure": {"cell": {"a": 6.102, "b": 2.769, "c": 14.584}, "sites": [["Co", "4c", -0.0004, 0.25, 0.0645], ["Co", "4c", 0.3539, 0.25, 0.962], ["Co", "4c", 0.3775, 0.25, 0.144], ["Co", "4c", 0.4286, 0.25, 0.7062], ["Ge", "4c", 0.2501, 0.25, 0.3153], ["B", "4c", 0.2499, 0.25, 0.5587]], "relaxed_in": "r²SCAN", "starting_structure": "a calculated one from the Alexandria database"}, "values": {"filled_shells": {"Co 3d": {"electrons_per_atom": 7.8, "centre_eV": -2.51, "lower_mark_eV": -4.9, "upper_mark_eV": -0.6}, "Ge 4s": {"electrons_per_atom": 1.4, "centre_eV": -9.98, "lower_mark_eV": -12.3, "upper_mark_eV": -4.8}, "Ge 4p": {"electrons_per_atom": 3.1, "centre_eV": -4.74, "lower_mark_eV": -8.2, "upper_mark_eV": -1.8}, "B 2p": {"electrons_per_atom": 2.8, "centre_eV": -4.86, "lower_mark_eV": -7.3, "upper_mark_eV": -2.0}}, "states_at_the_fermi_level_per_eV_per_atom": 0.49, "mean_states_per_eV_per_atom_in_ranges_from_the_fermi_level": {"−1.5 to 0 eV": 0.97, "−0.3 to 0 eV": 0.77, "0 to 0.3 eV": 0.56, "0 to 1.5 eV": 0.64}, "shares_at_the_fermi_level_percent": {"Co 3d": 88, "Ge 4p": 4, "B 2p": 3, "Ge 4s": 1, "the rest": 5}, "states_at_the_fermi_level_per_eV_per_atom_of_its_element": {"Co 3d": 0.65, "Ge 4s": 0.021, "Ge 4p": 0.11, "B 2p": 0.098}}, "ground_state": {"method": "r²SCAN", "program": "our DFT code", "energy_above_hull_meV_per_atom": 83, "magnetic_order": "antiferromagnetic", "kind_of_order_is_decided_in_this_method": false}, "notes_on_the_results": {"notes": ["Within 1.5 eV of the Fermi level the density of states, per eV and atom and averaged over about 0.1 eV, is highest (1.45) at the lower end of that range. Within 1.5 eV of the Fermi level it is lowest (0.32) at +1.45 eV.", "The remaining notes are on the crystal's structure and ground state.", "The magnetic order is undecided, since the lowest states are too close to rank with confidence."]}, "run_times": {"this_property": ["Our DFT code, r²SCAN single point with density of states (24 atoms, 234 k-points, 1,320-point k-mesh for the density of states, spin-polarised): 13 min on 16 vCPUs (AMD EPYC)."]}}